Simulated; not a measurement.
{"formula": "Rb4ScNp3S8", "space_group": "R-3m", "property": "electric field gradients and quadrupole couplings", "method": {"name": "r²SCAN+rVV10", "program": "dft", "known_error": "In our tests on 74 crystals, none a known magnet or with a U, 83 quadrupole couplings lay typically 10% from the measured ones, but small ones can be far off, and in four salts with nearly degenerate d orbitals Fe's Mössbauer splittings were mostly 1.6 to 3 times too large."}, "notes": ["The gradients are for atoms at rest. Vzz is the tensor's principal value of largest size. A coupling is the size of eQVzz/h, for the isotope's tabulated quadrupole moment Q (Stone, IAEA, INDC(NDS)-0833, 2021). A site's number counts its element's sites in the structure's order.", "Spin–orbit coupling is left out, which can move the gradients at and beside Np. In our tests it moved some heavy elements' by next to nothing, and Bi's in Bi₂Se₃ by over half.", "The gradients are those of the magnetic state, whose order, uneven filling of the orbitals or slight distortion can give a site a gradient or an asymmetry that the structure's symmetry forbids. Where it makes a site's atoms differ, the largest is given. An NQR line leaves out the hyperfine field of that order, which would split it.", "The remaining notes are on the crystal's structure and ground state.", "A partly filled 5f shell has several states in r²SCAN, and a calculation can end in one that is up to 0.1 eV per atom above the lowest, with another gap and another ranking of the magnetic orders.", "The ground state's moments on neptunium are the spins alone, without the orbital moments that spin–orbit coupling brings. The real moments on neptunium, and their order, may be quite different, or they may vanish.", "r²SCAN puts the filled 5f levels of neptunium too high and the empty ones too low, so the real gap may be much wider than r²SCAN's.", "The ground state's two gaps alone don't show whether spin–orbit coupling has inverted the bands.", "With spin–orbit coupling a gap in r²SCAN+rVV10 is usually too narrow, unless the bands are inverted, so it needn't be nearer the real one than the gap without.", "r²SCAN+rVV10 can choose the wrong magnetic order, or give one to a crystal that really has none."], "caution": "The crystal's structure or ground state is in some doubt; see the notes after the results.", "values": {"sites": {"Rb1": {"Vzz_1e21_V_per_m2": -5.13, "asymmetry": 0.0, "isotope": "87Rb", "quadrupole_coupling_size_MHz": 16.6, "highest_NQR_line_MHz": 8.28}, "Rb2": {"Vzz_1e21_V_per_m2": -6.99, "asymmetry": 0.15, "isotope": "87Rb", "quadrupole_coupling_size_MHz": 22.6, "highest_NQR_line_MHz": 11.3}, "Sc": {"Vzz_1e21_V_per_m2": 0.38, "asymmetry": 0.0, "Vzz_axis": "along c", "isotope": "45Sc", "quadrupole_coupling_size_MHz": 2.04, "highest_NQR_line_MHz": 0.437}, "Np": {"Vzz_1e21_V_per_m2": null}, "S1": {"Vzz_1e21_V_per_m2": 1.09, "asymmetry": 0.0, "isotope": "33S", "quadrupole_coupling_size_MHz": 1.82, "highest_NQR_line_MHz": 0.912}, "S2": {"Vzz_1e21_V_per_m2": 2.36, "asymmetry": 0.28, "isotope": "33S", "quadrupole_coupling_size_MHz": 3.95, "highest_NQR_line_MHz": 2.0}}}, "structure": {"cell": {"a": 8.183, "c": 22.739}, "sites": [["Rb", "3a", 0, 0, 0], ["Rb", "9e", 0.5, 0, 0], ["Sc", "3b", 0, 0, 0.5], ["Np", "9d", 0.5, 0, 0.5], ["S", "6c", 0, 0, 0.2328], ["S", "18h", 0.1583, 0.8417, 0.5637]], "relaxed_in": "r²SCAN+rVV10", "starting_structure": "a calculated one from the Alexandria database"}, "ground_state": {"method": "r²SCAN+rVV10", "program": "dft", "energy_above_hull_meV_per_atom": 12, "magnetic_order": "ferromagnetic", "kind_of_order_is_decided_in_this_method": false}, "notes_on_the_results": {"notes": ["In 10²¹ V/m², Vzz comes out as +21.1 (asymmetry 0.25) at Np. That isn't given as a value, since the f shell may be partly filled, and this calculation can't be relied on for which of its orbitals are filled.", "The remaining notes are on the crystal's structure and ground state.", "The magnetic order is undecided, since the lowest states are too close to rank with confidence.", "The gap depends on the order: in r²SCAN+rVV10 and on the same k-points, another state, with opposed spins and no net moment, has a gap that is 0.12 eV wider."]}, "run_times": {"this_property": ["r²SCAN+rVV10 single point with electric field gradients (16 atoms, 98 k-points, spin-polarised): 64 s on 16 vCPUs (AMD EPYC)."]}}